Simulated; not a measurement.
{"material": "rutile TiO₂ with 1 Sc for Ti and 1 V for Ti in 16 formula units, in the lowest arrangement found, stress-free", "wanted": "its energy against competing phases", "series": ["rutile TiO₂ with 1 M for Ti and 1 V for Ti in 16 formula units, in the lowest arrangement found, stress-free: M changes", "rutile TiO₂ with 1 Sc for Ti in 16 formula units, made neutral, in the lowest arrangement found, stress-free: what makes it neutral changes", "rutile TiO₂ with 1 Sc for Ti and 1 M for Ti in 16 formula units, in the lowest arrangement found, stress-free: M changes", "rutile TiO₂ with n times 1 Sc for Ti and 1 V for Ti, in the lowest arrangement found, stress-free: the share changes"], "method": "Plane-wave PAW DFT in VASP 6.6.1 (a patched build, r10), at 0 K and without spin, in a neutral periodic cell, Ti₁₄ScVO₃₂. It has a cutoff of 600 eV, mostly the GW potentials, a correction for Pulay stress, and 8 k-points, moved a quarter of a step off Γ. The learned potential PET-MAD relaxed all 6 distinct arrangements of the added and missing atoms. It then searched for distortions from 190 shaken starts, and PBEsol relaxed its lowest 6 minima and went on from the lowest. The arrangements had two searches, of which the second and longer favoured symmetric ones, and replaced the first only if PBEsol put it 3 meV per formula unit lower. Each functional relaxed the atoms and the lattice itself, and went on downhill wherever a vibration at Γ was unstable, alone or with a strain, whose stiffness was taken from the learned potential. So only distortions with this cell's period were tried. Each other phase has its own search and relaxations, in a cell and on a k-mesh of its own. The α-PbO₂-type cell had no test of its vibrations in DFT. HSE06's energies are for the r²SCAN+rVV10 structures, as PBEsol's on a fine k-mesh plus the hybrid's change from it on a coarse one.", "definitions": "A formula unit is that of the undoped host, TiO₂, with its share of any added or missing atoms. Energies have no zero-point or thermal part, and no surfaces. A cell's framework is the bonds of the cations on Ti's sites, up to 1.3 times each one's mean length. The cell counts as its phase while it keeps most of the ideal framework's bonds, gains few others, and keeps roughly its shape, so it may be tilted, distorted, or rebuilt around a dopant. Coordinations are Hoppe's effective ones.", "known_errors": ["Against measurements, where the first method is judged by marks that were set beforehand.", "The enthalpy from undoped rutile to anatase, brookite and α-PbO₂-type TiO₂, in r²SCAN+rVV10, PBEsol, the LDA and HSE06: 3 changes are off by 169%, 287%, 240% and 305% of their mean size (mark 50%); the sign is right in 0, 0, 0 and 0 of 3 (mark 100%). That misses.", "Every method here puts undoped anatase, brookite and α-PbO₂-type TiO₂ below rutile, though all three are measured to lie above it.", "In four cases, finer k-meshes moved these energies by up to 1.5 meV per formula unit (6% of that difference), and HSE06's by up to 4 meV (1% of that one).", "A doped cell is one arrangement, and not an average over them. So the arrangement, and the cell's shape, can decide the sign of a change, and of a trend with the share.", "The learned potential slightly favours polar forms. Of the first 135 cells that were searched again from another seed, two ended lower, by 1 and 4 meV per formula unit. "], "the anatase phase's energy over the rutile one's, in meV per formula unit": {"r²SCAN+rVV10": 7.9, "PBEsol": -49.9, "LDA": -21.6, "HSE06": -79.8, "methods_agree_on_the_sign": "no"}, "the α-PbO₂-type phase's energy over the rutile one's, in meV per formula unit": {"r²SCAN+rVV10": -30.9, "PBEsol": -24.6, "LDA": -31.4, "HSE06": -12.2, "methods_agree_on_the_sign": "yes"}, "changes": {"from": "rutile TiO₂, stress-free", "the anatase phase's energy over the rutile one's, in meV per formula unit": {"r²SCAN+rVV10": 12.2, "PBEsol": 12.9, "LDA": 13.0, "HSE06": 11.5, "methods_agree_on_the_sign": "yes"}, "the α-PbO₂-type phase's energy over the rutile one's, in meV per formula unit": {"r²SCAN+rVV10": -4.3, "PBEsol": -2.2, "LDA": -2.9, "HSE06": -6.0, "methods_agree_on_the_sign": "yes"}}, "each_phase_in_r²SCAN+rVV10": {"rutile": {"space_group": "Cm", "a_b_c_A": [4.596, 4.596, 2.96], "volume_per_formula_unit_A3": 31.26, "mean_bond_A_and_coordination": {"Ti": [1.951, 5.9], "V": [1.814, 4.8], "Sc": [2.07, 6.0]}, "framework's_bonds": {"ideal": 96, "lost": 0, "new": 0}, "largest_shift_from_an_ideal_site_A": 0.2, "HSE06_gap_eV": 3.09}, "anatase": {"space_group": "P1", "a_b_c_A": [3.782, 3.796, 9.522], "volume_per_formula_unit_A3": 34.18, "mean_bond_A_and_coordination": {"Ti": [1.944, 5.9], "V": [1.821, 5.1], "Sc": [2.051, 5.8]}, "framework's_bonds": {"ideal": 96, "lost": 0, "new": 0}, "largest_shift_from_an_ideal_site_A": 0.23, "HSE06_gap_eV": 3.44}, "α-PbO₂-type": {"space_group": "P1", "a_b_c_A": [4.544, 5.513, 4.895], "volume_per_formula_unit_A3": 30.66, "mean_bond_A_and_coordination": {"Sc": [2.074, 5.9], "Ti": [1.938, 5.5], "V": [1.801, 4.5]}, "framework's_bonds": {"ideal": 96, "lost": 0, "new": 0}, "largest_shift_from_an_ideal_site_A": 0.22, "HSE06_gap_eV": 3.67}}, "run_times": ["a search with the learned potential PET-MAD, 3 runs (48 atoms): 186 to 366 s each on 16 vCPUs (AMD EPYC, Intel Xeon).", "a search with the learned potential PET-MAD, 3 runs (48 atoms): 204 to 386 s each on 32 vCPUs (AMD EPYC, Intel Xeon).", "PBEsol relaxation in VASP, 21 runs (48 atoms): 122 to 1,106 s each on 32 vCPUs (AMD EPYC, Intel Xeon).", "PBEsol forces on displaced atoms in VASP, 25 runs (48 atoms): 1,008 to 3,169 s each on 32 vCPUs (AMD EPYC, Intel Xeon).", "r²SCAN+rVV10 relaxation in VASP, 5 runs (48 atoms): 498 to 2,243 s each on 32 vCPUs (AMD EPYC).", "PBEsol permittivity and Born charges by perturbation theory in VASP, 3 runs (48 atoms): 1,425 to 8,273 s each on 32 vCPUs (AMD EPYC, Intel Xeon).", "r²SCAN+rVV10 forces on displaced atoms in VASP, 15 runs (48 atoms): 788 to 2,467 s each on 32 vCPUs (AMD EPYC, Intel Xeon).", "r²SCAN+rVV10 relaxation under constant forces in VASP, 4 runs (48 atoms): 2,031 to 2,709 s each on 32 vCPUs (AMD EPYC, Intel Xeon).", "r²SCAN+rVV10 levels on a fine mesh in VASP (48 atoms): 1,511 s on 32 vCPUs (AMD EPYC).", "PBEsol relaxation under constant forces in VASP, 3 runs (48 atoms): 718 to 1,303 s each on 32 vCPUs (AMD EPYC, Intel Xeon).", "PBEsol levels on a fine mesh in VASP, 4 runs (48 atoms): 1,008 to 1,140 s each on 32 vCPUs (AMD EPYC).", "LDA relaxation in VASP, 3 runs (48 atoms): 188 to 1,152 s each on 32 vCPUs (AMD EPYC).", "LDA forces on displaced atoms in VASP, 8 runs (48 atoms): 227 to 1,987 s each on 32 vCPUs (AMD EPYC, Intel Xeon).", "LDA permittivity and Born charges by perturbation theory in VASP (48 atoms): 3,860 s on 32 vCPUs (AMD EPYC).", "LDA relaxation under constant forces in VASP, 2 runs (48 atoms): 746 to 776 s each on 32 vCPUs (AMD EPYC).", "LDA levels on a fine mesh in VASP (48 atoms): 962 s on 32 vCPUs (AMD EPYC).", "HSE06 single point in VASP, 3 runs (48 atoms): 1,244 to 1,648 s each on 32 vCPUs (AMD EPYC, Intel Xeon).", "dielectric-dependent hybrid single point in VASP (48 atoms): 1,687 s on 32 vCPUs (AMD EPYC)."]}